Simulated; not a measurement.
{"formula": "LaRu4Sb12", "space_group": "Im-3", "property": "the elastic constants, and the bulk, shear and Young's moduli, in a hybrid", "method": {"name": "small strains in a hybrid, starting from the crystal as relaxed in r²SCAN0", "program": "dft", "run_in": "r²SCAN0", "as_run": ["The DFT code strained the relaxed crystal in r²SCAN0. Its stresses are corrected for a coarse k-mesh by runs of r²SCAN. r²SCAN has next to no gap there, so a second coarse mesh checks that correction. With unscreened exchange a metal's shear constants may be further off."], "in_general": "The crystal is strained slightly along each independent direction, in the hybrid that relaxed it and its own magnetic order. Each cell's atoms are relaxed on a coarse k-mesh, and r²SCAN's change of stress on a fine one corrects for that, except in a magnetic or correlated insulator, or where a strain nearly closes r²SCAN's gap. The moduli are Hill's means at 0 K. The DFT code relaxes the crystal and each strained cell's atoms, and gives the stresses. Our own scripts combine them and fit the constants.", "caveats": ["Those differ slightly, which adds to the error of any difference between the runs, and can by itself fail a check."]}, "notes": ["The DFT code strained the relaxed crystal in r²SCAN0. Its stresses are corrected for a coarse k-mesh by runs of r²SCAN. r²SCAN has next to no gap there, so a second coarse mesh checks that correction. With unscreened exchange a metal's shear constants may be further off."], "structure": {"cell": {"a": 9.245}, "sites": [["La", "2a", 0, 0, 0], ["Ru", "8c", 0.25, 0.25, 0.25], ["Sb", "24g", 0, 0.1582, 0.3426]], "relaxed_in": "r²SCAN0", "starting_structure": "a calculated one from the Materials Project"}, "values": {"bulk_modulus_in_GPa": 116, "shear_modulus_in_GPa": 61, "Young's_modulus_in_GPa": 156}, "notes_on_the_results": {"notes": ["Elastic constants in GPa (atoms relaxed under strains of about 2%): C₁₁ = 236, C₁₂ = 56.5, C₄₄ = 46.8.", "A polycrystal, by Hill's mean: bulk modulus 116 GPa, shear modulus 61.0 GPa, Young's modulus 156 GPa, Poisson's ratio 0.28.", "With 27 k-points on the coarse mesh in place of 8, the bulk and shear moduli are 118 and 60.6 GPa, and single strains' stiffnesses move by up to 4%.", "Held at r²SCAN0's lattice and not its own, and with its atoms relaxed, r²SCAN gives a bulk modulus of 120 GPa and a shear modulus of 59.4 GPa."], "on_the_method": {"caveats": ["With 27 k-points on the coarse mesh in place of 8, the bulk and shear moduli are 118 and 60.6 GPa, and single strains' stiffnesses move by up to 4%."]}}, "run_times": {"this_calculation": ["r²SCAN relaxation in a fixed cell for the elastic constants, 3 runs (17 atoms, 7×7×7 k-mesh): from 38 s (3 steps) to 3.2 min (5 steps) on 16 vCPUs, summing to 6.5 min.", "r²SCAN0 relaxation in a fixed cell for the elastic constants, 2 runs (17 atoms, 2×2×2 k-mesh, 5 steps): 5.9 to 6.5 min each on 16 vCPUs.", "r²SCAN single point for the elastic constants, 4 runs (17 atoms): from 7 s (2×2×2 k-mesh) to 12 s (3×3×3 k-mesh) on 4 vCPUs (Intel Xeon), summing to 36 s.", "r²SCAN single point for the elastic constants, 2 runs (17 atoms, 7×7×7 k-mesh): 25 to 32 s each on 16 vCPUs (AMD EPYC).", "r²SCAN0 single point for the elastic constants, 2 runs (17 atoms, 3×3×3 k-mesh): 3.1 to 4.0 min each on 16 vCPUs (Intel Xeon).", "Together these used 7.2 vCPU-hours."]}}